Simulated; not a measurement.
{"formula": "Cs4BaV6O18", "space_group": "R3c", "property": "orbital make-up of the electronic states", "method": {"name": "r²SCAN, with Löwdin's projections of the states", "program": "our DFT code", "known_error": "In our tests on 61 crystals, our DFT code and VASP agreed within 0.05 eV on a centre and 1 point on a share nine times in ten, but another choice of orbitals often changes a share by 10 to 60% of itself, and typically moves a centre by 0.1 eV, or by 0.3 for an early metal's d and 0.7 for a metal's p."}, "notes": ["Our DFT code projects the states on free atoms' orbitals, made orthogonal by Löwdin's method, and our own script averages over energy, so counts and shares are approximate.", "A shell's centre is the mean energy of the middle 80% of its filled states, over all its element's atoms, and its marks are the means around their 10% and 90% points. Its count includes its share of the bonds, so a formally empty shell has one too.", "What a shell has below the lowest energy that is counted, as in the 2s bands of N, O and F, is left out, so its count can be short.", "Energies are from the valence-band top, and states are counted down to −12 eV, or −17 for Cs 5p and Ba 5p. A shell may have gaps between its marks, so its centre is a mean and needn't be a level. Weight in a distant band can pull a mark far out, and the centre too.", "The shares of the highest filled and the lowest empty state are means over any states that are degenerate with them. Those within 0.3 eV can differ, since a flatter band nearby can outweigh that state.", "The rest of the states lies in shells that aren't named, such as most elements' outer s, or in no orbital, as between the atoms. Most metals' empty p shells aren't projected on, so their neighbours' counts and shares take in part of that weight.", "The empty d shell of Ba is projected on for the shares, and not for the counts.", "The empty d shell of Cs isn't projected on, so the other atoms' shares take in part of that weight.", "The d shell of Ba is wide enough to take in part of the neighbours' states, so its weight in the filled states can be too high.", "These states are calculated without spin–orbit coupling, which would split Ba 5p and Cs 5p.", "The remaining notes are on the crystal's structure and ground state.", "In a chromate or an alkali metal's vanadate, the gap in r²SCAN can be too wide, as four were by 15 to 23% in our tests."], "values": {"filled_shells": {"Cs 5p": {"electrons_per_atom": 6.0, "centre_eV": -5.56, "lower_mark_eV": -5.7, "upper_mark_eV": -4.6}, "Ba 5p": {"electrons_per_atom": 6.0, "centre_eV": -9.67, "lower_mark_eV": -9.7, "upper_mark_eV": -9.1}, "V 3d": {"electrons_per_atom": 3.0, "centre_eV": -2.68, "lower_mark_eV": -3.9, "upper_mark_eV": -1.5}, "O 2p": {"electrons_per_atom": 4.8, "centre_eV": -1.67, "lower_mark_eV": -3.5, "upper_mark_eV": -0.2}}, "shares_within_0.3_eV_of_the_valence_band_top_percent": {"O 2p": 97, "V 3d": 1, "Ba 5d": 1, "the rest": 2}, "shares_within_0.3_eV_of_the_conduction_band_bottom_percent": {"V 3d": 73, "O 2p": 22, "Ba 5d": 1, "the rest": 4}, "shares_of_the_highest_filled_state_percent": {"O 2p": 97, "the rest": 2}, "shares_of_the_lowest_empty_state_percent": {"V 3d": 75, "O 2p": 20, "Ba 5d": 1, "the rest": 4}}, "structure": {"cell": {"a": 13.991, "c": 19.894}, "sites": [["Cs", "6a", 0, 0, 0], ["Cs", "18b", 0.0098, 0.4145, 0.0062], ["Ba", "6a", 0, 0, 0.2309], ["V", "18b", 0.0569, 0.2426, 0.1417], ["V", "18b", 0.1284, 0.4047, 0.5329], ["O", "18b", 0.0077, 0.3364, 0.8241], ["O", "18b", 0.031, 0.5155, 0.7395], ["O", "18b", 0.0283, 0.2078, 0.9229], ["O", "18b", 0.099, 0.5473, 0.3762], ["O", "18b", 0.1532, 0.0386, 0.1248], ["O", "18b", 0.1892, 0.0839, 0.8118]], "relaxed_in": "r²SCAN", "starting_structure": "a calculated one from the Materials Project"}, "ground_state": {"method": "r²SCAN", "program": "our DFT code", "energy_above_hull_meV_per_atom": 0, "magnetic_order": "none"}, "notes_on_the_results": {"notes": ["The highest energy at which Cs 5p holds most of the states is −5.40 eV, and the next band begins 1.40 eV above that. The highest energy at which Ba 5p holds most of the states is −9.65 eV, and the next band begins 3.95 eV above that."]}, "run_times": {"this_property": ["Our DFT code, r²SCAN single point with density of states, 2 runs (58 atoms, 3×3×3 k-mesh, 6×6×6 k-mesh for the density of states): 5.1 to 7.8 min each on 16 vCPUs (AMD EPYC).", "Of these, the runs added for the analysis of the shells (methods run: r²SCAN) used 2.1 vCPU-hours.", "Of these, the runs added for the analysis of the band edges (methods run: r²SCAN) used 82 vCPU-minutes.", "A calculation may also rest on runs that weren't added for it."]}}